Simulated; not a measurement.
{"material": "amorphous Si₄₂Ti₃₂Ge₂₆ oxide", "nominal_atomic_percent": {"Ge": 8.67, "O": 66.67, "Si": 14.0, "Ti": 10.67}, "how_its_cells_were_made": "The learned potential PET-MAD-S 1.6 cooled 6 melts of about 100 atoms (starting temperature 3900 to 4200 K) at 86 to 93 K/ps, with its pressure corrected to DFT's, to 45% of their starting temperature, and then to 300 K in a few ps. VASP, in r²SCAN+rVV10 without spin, then relaxed each glass's atoms and volume at 0 K. Springs kept the hot anions from pairing. So fast a quench leaves more disorder than a real glass has, and the composition may really crystallise or unmix.", "cell": "Number 4 of 6. One cell's values scatter about the glass's.", "atoms_in_the_cell": {"Ge": 9, "O": 68, "Si": 14, "Ti": 11}, "structure": {"method": "A learned potential's quench, last relaxed in r²SCAN+rVV10 by our DFT code.", "cubic_cell_side_angstrom": 11.096, "positions_angstrom": {"Ge": [[8.96, 10.99, 10.51], [6.47, 4.65, 10.63], [11.03, 5.93, 0.39], [6.17, 8.01, 10.31], [2.22, 1.74, 5.77], [1.55, 8.74, 0.82], [10.99, 8.66, 3.51], [6.61, 0.94, 6.21], [4.52, 10.8, 9.46]], "O": [[3.53, 9.35, 5.51], [9.11, 2.6, 5.32], [9.77, 6.16, 1.56], [0.36, 9.38, 7.47], [3.57, 0.64, 10.54], [3.48, 2.52, 6.54], [3.31, 4.59, 2.57], [5.74, 0.69, 8.74], [0.83, 10.01, 10.81], [0.63, 2.58, 5.89], [7.21, 6.38, 10.31], [3.4, 2.97, 0.62], [10.19, 5.15, 10.17], [7.43, 10.19, 3.16], [6.58, 6.41, 7.21], [5.74, 3.01, 10.28], [8.11, 9.83, 0.38], [6.98, 2.36, 7.22], [5.28, 0.03, 2.23], [2.89, 2.81, 9.05], [1.27, 5.27, 1.22], [5.03, 5.16, 0.49], [1.32, 8.42, 2.51], [2.4, 1.42, 4.03], [9.59, 10.09, 9.11], [1.03, 4.88, 3.96], [7.49, 4.29, 9.07], [4.64, 7.31, 9.79], [8.96, 8.22, 6.53], [10.0, 7.45, 8.93], [2.86, 5.45, 8.96], [2.51, 4.87, 6.24], [7.45, 1.6, 2.06], [7.76, 7.31, 2.97], [1.13, 2.93, 2.28], [9.14, 5.24, 4.89], [5.57, 3.34, 2.26], [3.19, 9.07, 0.54], [7.65, 4.04, 0.72], [0.48, 9.6, 4.82], [3.94, 7.16, 7.32], [5.13, 7.02, 5.05], [10.33, 0.36, 6.17], [0.49, 7.57, 11.06], [6.88, 4.16, 5.47], [5.08, 4.32, 7.76], [6.25, 8.24, 1.03], [10.82, 1.3, 3.78], [8.12, 1.29, 9.96], [7.71, 10.84, 6.89], [3.75, 10.01, 8.13], [8.09, 3.96, 3.15], [4.31, 8.54, 2.82], [1.84, 0.16, 6.44], [8.97, 5.45, 7.43], [5.77, 8.91, 6.79], [5.39, 9.75, 10.54], [5.01, 0.28, 6.18], [9.83, 9.21, 2.35], [0.36, 6.27, 6.29], [2.01, 7.92, 9.03], [10.21, 7.21, 4.15], [7.26, 8.61, 9.02], [2.2, 7.0, 4.6], [10.14, 0.65, 0.44], [1.26, 0.33, 1.87], [6.72, 1.25, 4.47], [1.27, 1.67, 10.68]], "Si": [[1.55, 5.7, 5.3], [0.49, 10.4, 6.22], [2.84, 2.1, 10.47], [0.62, 0.44, 0.37], [6.63, 0.52, 3.0], [1.69, 4.42, 2.55], [1.15, 1.49, 3.01], [4.48, 9.94, 6.66], [5.39, 7.32, 6.63], [7.16, 3.19, 1.99], [3.36, 6.97, 8.83], [8.26, 3.85, 4.78], [10.47, 1.73, 5.31], [4.33, 4.01, 1.43]], "Ti": [[6.77, 2.1, 9.13], [8.97, 6.11, 3.14], [8.32, 9.4, 7.79], [0.33, 8.62, 9.1], [3.28, 4.04, 7.74], [4.8, 9.5, 1.41], [9.73, 6.61, 6.15], [3.72, 7.94, 4.39], [8.89, 5.96, 9.18], [6.74, 4.57, 7.27], [8.03, 8.98, 2.0]]}}, "density": {"method": "The volume that VASP's r²SCAN+rVV10 gave after the learned potential's quench.", "known_error": "It was 4% from the measured density (root mean square) in 45 oxide glasses and dense films.", "g_per_cm3": 3.23}, "thermal_conductivity": {"method": "Calculated by the harmonic theory of Allen and Feldman, in r²SCAN+rVV10 without spin, by our plane-wave PAW DFT code. That relaxed the cell's atoms again at its volume, to 0.003 eV/Å, and found its force constants by perturbation theory, at 500 eV and Γ. They were interpolated to 4×4×4 wavevectors, with the long-ranged forces of the Born charges. A mode's diffusivity sums its couplings to the others by the heat flux, and we gave that sum's delta function a Gaussian's standard deviation of 1.3 meV, which is four spacings of the lower half of the modes. The modes have Bose–Einstein statistics, and the structure is frozen at every temperature. Anharmonicity, the long free paths of sound waves, any electrons' heat and a film's interfaces are left out.", "known_error": "It usually reads low, and it failed its check on films. For about 55 bulk oxide glasses at room temperature, it gave a median 0.8 of the measured value, and 0.65 to 1.1 for eight in ten. About a quarter of those were measured as diffusivities, which we multiplied by our own heat capacities. For 19 oxide and nitride films the median was 0.8 too, but that range was 0.5 to 1.6, and it predicted the changes between one laboratory's films no better than assuming none. In–Zn and In–Ga–Zn oxides read 0.45 to 0.75, and no oxide of Hf or Zr could be checked. Other temperatures are nearly unchecked, and the cold values can be much lower still, as Si₃N₄'s was at 100 K.", "at_300_k_w_per_m_k": 0.875, "along_x_y_and_z_at_300_k_w_per_m_k": [0.778, 0.867, 0.98], "by_temperature_w_per_m_k": {"100 K": 0.456, "150 K": 0.622, "200 K": 0.735, "250 K": 0.815, "300 K": 0.875, "400 K": 0.957, "500 K": 1.01, "600 K": 1.04}}, "dielectric_response": {"method": "Perturbation theory in r²SCAN+rVV10 by our DFT code, on a shifted 2×2×2 mesh, with the ions' part from the harmonic modes at Γ. One soft mode can dominate that part in a cell.", "known_error": "These weren't themselves checked against measurements. In 356 oxide cells both constants were a median 2% above those of a method in VASP, whose static constant erred by about 25% against measured oxides. That one was 1.6 to 1.8 times too high for five of nine films with much La or Zr, and only 0.4 to 0.6 of the four highest measured constants, those of Nb₂O₅, SrTa₂O₆, LaLuO₃ and a bismuth borate.", "electronic_dielectric_constant": 3.18, "static_dielectric_constant": 8.46, "mean_born_charges_e": {"Ge": 3.68, "O": -1.95, "Si": 3.61, "Ti": 4.42}}, "run_times": ["r²SCAN+rVV10 relaxation, perturbation theory with a field and Allen–Feldman sums in our DFT code (102 atoms): 449 s on 16 vCPUs (AMD EPYC)."]}